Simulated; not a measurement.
{"material": "amorphous Y₀.₆B₀.₄O₀.₉₁N₀.₃₉ on GaN", "family": "amorphous insulators on GaN and silicon carbide", "design": {"channel": "GaN", "host": "Y", "guest": "B", "share": 0.4, "nitrogen": 0.3}, "what": "one periodic stack of amorphous Y₀.₆B₀.₄O₀.₉₁N₀.₃₉ and GaN(0001), with two interfaces", "formula": "Ga120Y30B20H18N142O51", "method": "Quenched from the melt with the learned potential PET-MAD, and partly relaxed in r²SCAN with the channel's inner planes held. The barriers use this stack's line-up, HSE06 edges for the channel, and dielectric-dependent PBE0 edges for the vibrating glass. The channel is two mirrored halves, whose backs are capped with hydrogen and face each other across a gap.", "check_against_measurements": {"summary": "Barriers for holes were compared with 18 photoemission values from three groups, mostly of simple oxides on GaN. A change of insulator within one group's values was 0.63 eV off, against 1.03 eV for predicting no change, but among the metal oxides alone it was hardly better than predicting no change. Barriers for electrons failed the same check (1.6 eV off, no better than no change), and oxynitrides, the interface's own dipole and the other properties are unchecked.", "properties": {"barrier for holes": {"bar": "missed, with an error in a change of 0.63 eV, where 0.5 was allowed and predicting no change gives 1.03", "least_change_taken_as_resolved": "0.65 eV"}}, "failed": {"barrier for electrons": "an error in a change of 1.63 eV, against a bar of 0.50 and 1.60 for predicting no change"}}, "known_limit": "Against 12 measured cases on GaN and SiC, ten of this method's conduction edges were within about 0.8 eV, as often high as low. MgO's was about 3 eV too low, and that of an oxide of Al and Ti 1.5 eV too high. So a change in the barrier for electrons between insulators was no better than predicting none.", "caveats": ["By our own rule, a cell is partly crystallised if its cations' strongest Bragg peak is over half a perfect crystal's. Glassy ones have 0.15 to 0.4 of it, and some lie between.", "The hybrid's gaps of these glasses can miss those of real films by about 2 eV either way. Silica's is 9.9 eV against a measured 8.9 (Afanas'ev and Stesmans, 2000), and MgO's barriers on GaN are 2.3 eV for holes and 0.1 for electrons, against a measured 1.2 and 2.8 (Supardan and colleagues, 2019)."], "quench_ps": 13.8, "partly_crystallised": false, "strongest_bragg_peak_of_the_cations": 0.183, "barriers_ev": {"electrons": 2.111, "holes": -0.4}, "r2scan_gap_at_one_k_point_ev": 0.828, "largest_force_left_ev_angstrom": 0.093, "structure_from_learned_potential": {"lattice_angstrom": [[9.567, 5.524, 0.0], [-9.567, 5.524, 0.0], [0.0, 0.0, 46.044]], "sites_fractional": [["Ga", 0.0001, 0.5008, 0.6038], ["Ga", 0.1765, 0.8367, 0.6123], ["Ga", 0.0044, 0.0076, 0.6122], ["Ga", 0.1678, 0.3363, 0.6081], ["Ga", 0.3399, 0.6731, 0.6114], ["Ga", 0.3329, 0.1699, 0.6085], ["Ga", 0.5083, 0.5077, 0.6051], ["Ga", 0.6714, 0.8415, 0.6072], ["Ga", 0.512, 0.0016, 0.6096], ["Ga", 0.6644, 0.3299, 0.6093], ["Ga", 0.8353, 0.6763, 0.6081], ["Ga", 0.8339, 0.1671, 0.6103], ["N", 0.169, 0.6677, 0.5966], ["N", 0.3405, 0.0027, 0.5972], ["N", 0.1672, 0.169, 0.5948], ["N", 0.3377, 0.5062, 0.5959], ["N", 0.5018, 0.8349, 0.5935], ["N", 0.5018, 0.3366, 0.5946], ["N", 0.6723, 0.6735, 0.5928], ["N", 0.8396, 0.0042, 0.5951], ["N", 0.6703, 0.1699, 0.5944], ["N", 0.833, 0.5041, 0.5973], ["N", 0.0091, 0.8389, 0.5979], ["N", 0.9998, 0.3349, 0.5949], ["Ga", 0.1689, 0.6686, 0.553], ["Ga", 0.3349, 0.0003, 0.5538], ["Ga", 0.1661, 0.1661, 0.5529], ["Ga", 0.3335, 0.5014, 0.5529], ["Ga", 0.5002, 0.8336, 0.5523], ["Ga", 0.4998, 0.3329, 0.5524], ["Ga", 0.6674, 0.6683, 0.5514], ["Ga", 0.8346, 0.0006, 0.5531], ["Ga", 0.6669, 0.1662, 0.5528], ["Ga", 0.8317, 0.5002, 0.5526], ["Ga", 0.0023, 0.8355, 0.554], ["Ga", 0.9993, 0.3316, 0.5522], ["N", 0.0, 0.5, 0.5391], ["N", 0.1667, 0.8333, 0.5391], ["N", 0.0, 0.0, 0.5391], ["N", 0.1667, 0.3333, 0.5391], ["N", 0.3333, 0.6667, 0.5391], ["N", 0.3333, 0.1667, 0.5391], ["N", 0.5, 0.5, 0.5391], ["N", 0.6667, 0.8333, 0.5391], ["N", 0.5, 0.0, 0.5391], ["N", 0.6667, 0.3333, 0.5391], ["N", 0.8333, 0.6667, 0.5391], ["N", 0.8333, 0.1667, 0.5391], ["Ga", 0.0, 0.5, 0.4966], ["Ga", 0.1667, 0.8333, 0.4966], ["Ga", 0.0, 0.0, 0.4966], ["Ga", 0.1667, 0.3333, 0.4966], ["Ga", 0.3333, 0.6667, 0.4966], ["Ga", 0.3333, 0.1667, 0.4966], ["Ga", 0.5, 0.5, 0.4966], ["Ga", 0.6667, 0.8333, 0.4966], ["Ga", 0.5, 0.0, 0.4966], ["Ga", 0.6667, 0.3333, 0.4966], ["Ga", 0.8333, 0.6667, 0.4966], ["Ga", 0.8333, 0.1667, 0.4966], ["N", 0.1667, 0.6667, 0.4827], ["N", 0.3333, 1.0, 0.4827], ["N", 0.1667, 0.1667, 0.4827], ["N", 0.3333, 0.5, 0.4827], ["N", 0.5, 0.8333, 0.4827], ["N", 0.5, 0.3333, 0.4827], ["N", 0.6667, 0.6667, 0.4827], ["N", 0.8333, 1.0, 0.4827], ["N", 0.6667, 0.1667, 0.4827], ["N", 0.8333, 0.5, 0.4827], ["N", 0.0, 0.8333, 0.4827], ["N", 1.0, 0.3333, 0.4827], ["Ga", 0.1667, 0.6667, 0.4401], ["Ga", 0.3333, 1.0, 0.4401], ["Ga", 0.1667, 0.1667, 0.4401], ["Ga", 0.3333, 0.5, 0.4401], ["Ga", 0.5, 0.8333, 0.4401], ["Ga", 0.5, 0.3333, 0.4401], ["Ga", 0.6667, 0.6667, 0.4401], ["Ga", 0.8333, 1.0, 0.4401], ["Ga", 0.6667, 0.1667, 0.4401], ["Ga", 0.8333, 0.5, 0.4401], ["Ga", 0.0, 0.8333, 0.4401], ["Ga", 1.0, 0.3333, 0.4401], ["N", 0.0, 0.5, 0.4262], ["N", 0.1667, 0.8333, 0.4262], ["N", 0.0, 0.0, 0.4262], ["N", 0.1667, 0.3333, 0.4262], ["N", 0.3333, 0.6667, 0.4262], ["N", 0.3333, 0.1667, 0.4262], ["N", 0.5, 0.5, 0.4262], ["N", 0.6667, 0.8333, 0.4262], ["N", 0.5, 0.0, 0.4262], ["N", 0.6667, 0.3333, 0.4262], ["N", 0.8333, 0.6667, 0.4262], ["N", 0.8333, 0.1667, 0.4262], ["Ga", 0.0, 0.5, 0.3837], ["Ga", 0.1667, 0.8333, 0.3837], ["Ga", 0.0, 0.0, 0.3837], ["Ga", 0.1667, 0.3333, 0.3837], ["Ga", 0.3333, 0.6667, 0.3837], ["Ga", 0.3333, 0.1667, 0.3837], ["Ga", 0.5, 0.5, 0.3837], ["Ga", 0.6667, 0.8333, 0.3837], ["Ga", 0.5, 0.0, 0.3837], ["Ga", 0.6667, 0.3333, 0.3837], ["Ga", 0.8333, 0.6667, 0.3837], ["Ga", 0.8333, 0.1667, 0.3837], ["N", 0.1667, 0.6667, 0.3698], ["N", 0.3333, 1.0, 0.3698], ["N", 0.1667, 0.1667, 0.3698], ["N", 0.3333, 0.5, 0.3698], ["N", 0.5, 0.8333, 0.3698], ["N", 0.5, 0.3333, 0.3698], ["N", 0.6667, 0.6667, 0.3698], ["N", 0.8333, 1.0, 0.3698], ["N", 0.6667, 0.1667, 0.3698], ["N", 0.8333, 0.5, 0.3698], ["N", 0.0, 0.8333, 0.3698], ["N", 1.0, 0.3333, 0.3698], ["H", 0.3333, 1.0, 0.3477], ["H", 0.1667, 0.1667, 0.3477], ["H", 0.3333, 0.5, 0.3477], ["H", 0.5, 0.8333, 0.3477], ["H", 0.6667, 0.6667, 0.3477], ["H", 0.6667, 0.1667, 0.3477], ["H", 0.8333, 0.5, 0.3477], ["H", 0.0, 0.8333, 0.3477], ["H", 1.0, 0.3333, 0.3477], ["Ga", 0.9987, 0.5005, 0.9984], ["Ga", 0.1751, 0.8367, 0.0049], ["Ga", 0.0005, 0.9978, 0.0073], ["Ga", 0.17, 0.3358, 0.9994], ["Ga", 0.3344, 0.6653, 0.0081], ["Ga", 0.3286, 0.1577, 0.9979], ["Ga", 0.5039, 0.498, 0.9983], ["Ga", 0.6642, 0.8303, 0.9942], ["Ga", 0.5076, 0.9993, 0.9985], ["Ga", 0.6619, 0.319, 0.9964], ["Ga", 0.8315, 0.6611, 0.0015], ["Ga", 0.8375, 0.1662, 0.9974], ["N", 0.1659, 0.6634, 0.015], ["N", 0.3436, 0.003, 0.0151], ["N", 0.1671, 0.1671, 0.0142], ["N", 0.337, 0.4984, 0.0137], ["N", 0.5029, 0.8312, 0.0137], ["N", 0.4971, 0.3272, 0.012], ["N", 0.6657, 0.6683, 0.0129], ["N", 0.8304, 0.9952, 0.0121], ["N", 0.6731, 0.1625, 0.0138], ["N", 0.8276, 0.4909, 0.0132], ["N", 0.002, 0.8311, 0.0152], ["N", 0.0014, 0.3347, 0.0134], ["Ga", 0.1646, 0.6649, 0.0578], ["Ga", 0.3367, 0.0025, 0.0568], ["Ga", 0.169, 0.1685, 0.057], ["Ga", 0.3342, 0.4977, 0.0571], ["Ga", 0.5029, 0.8359, 0.0567], ["Ga", 0.5006, 0.3324, 0.055], ["Ga", 0.6658, 0.6674, 0.0555], ["Ga", 0.8304, 0.9996, 0.0562], ["Ga", 0.668, 0.1672, 0.0558], ["Ga", 0.8317, 0.4971, 0.0557], ["Ga", 0.9994, 0.8317, 0.058], ["Ga", 0.9994, 0.3333, 0.0557], ["N", 0.0, 0.5, 0.0703], ["N", 0.1667, 0.8333, 0.0703], ["N", 0.0, 0.0, 0.0703], ["N", 0.1667, 0.3333, 0.0703], ["N", 0.3333, 0.6667, 0.0703], ["N", 0.3333, 0.1667, 0.0703], ["N", 0.5, 0.5, 0.0703], ["N", 0.6667, 0.8333, 0.0703], ["N", 0.5, 0.0, 0.0703], ["N", 0.6667, 0.3333, 0.0703], ["N", 0.8333, 0.6667, 0.0703], ["N", 0.8333, 0.1667, 0.0703], ["Ga", 0.0, 0.5, 0.1128], ["Ga", 0.1667, 0.8333, 0.1128], ["Ga", 0.0, 0.0, 0.1128], ["Ga", 0.1667, 0.3333, 0.1128], ["Ga", 0.3333, 0.6667, 0.1128], ["Ga", 0.3333, 0.1667, 0.1128], ["Ga", 0.5, 0.5, 0.1128], ["Ga", 0.6667, 0.8333, 0.1128], ["Ga", 0.5, 0.0, 0.1128], ["Ga", 0.6667, 0.3333, 0.1128], ["Ga", 0.8333, 0.6667, 0.1128], ["Ga", 0.8333, 0.1667, 0.1128], ["N", 0.1667, 0.6667, 0.1267], ["N", 0.3333, 1.0, 0.1267], ["N", 0.1667, 0.1667, 0.1267], ["N", 0.3333, 0.5, 0.1267], ["N", 0.5, 0.8333, 0.1267], ["N", 0.5, 0.3333, 0.1267], ["N", 0.6667, 0.6667, 0.1267], ["N", 0.8333, 1.0, 0.1267], ["N", 0.6667, 0.1667, 0.1267], ["N", 0.8333, 0.5, 0.1267], ["N", 0.0, 0.8333, 0.1267], ["N", 1.0, 0.3333, 0.1267], ["Ga", 0.1667, 0.6667, 0.1692], ["Ga", 0.3333, 1.0, 0.1692], ["Ga", 0.1667, 0.1667, 0.1692], ["Ga", 0.3333, 0.5, 0.1692], ["Ga", 0.5, 0.8333, 0.1692], ["Ga", 0.5, 0.3333, 0.1692], ["Ga", 0.6667, 0.6667, 0.1692], ["Ga", 0.8333, 1.0, 0.1692], ["Ga", 0.6667, 0.1667, 0.1692], ["Ga", 0.8333, 0.5, 0.1692], ["Ga", 0.0, 0.8333, 0.1692], ["Ga", 1.0, 0.3333, 0.1692], ["N", 0.0, 0.5, 0.1831], ["N", 0.1667, 0.8333, 0.1831], ["N", 0.0, 0.0, 0.1831], ["N", 0.1667, 0.3333, 0.1831], ["N", 0.3333, 0.6667, 0.1831], ["N", 0.3333, 0.1667, 0.1831], ["N", 0.5, 0.5, 0.1831], ["N", 0.6667, 0.8333, 0.1831], ["N", 0.5, 0.0, 0.1831], ["N", 0.6667, 0.3333, 0.1831], ["N", 0.8333, 0.6667, 0.1831], ["N", 0.8333, 0.1667, 0.1831], ["Ga", 0.0, 0.5, 0.2256], ["Ga", 0.1667, 0.8333, 0.2256], ["Ga", 0.0, 0.0, 0.2256], ["Ga", 0.1667, 0.3333, 0.2256], ["Ga", 0.3333, 0.6667, 0.2256], ["Ga", 0.3333, 0.1667, 0.2256], ["Ga", 0.5, 0.5, 0.2256], ["Ga", 0.6667, 0.8333, 0.2256], ["Ga", 0.5, 0.0, 0.2256], ["Ga", 0.6667, 0.3333, 0.2256], ["Ga", 0.8333, 0.6667, 0.2256], ["Ga", 0.8333, 0.1667, 0.2256], ["N", 0.1667, 0.6667, 0.2395], ["N", 0.3333, 1.0, 0.2395], ["N", 0.1667, 0.1667, 0.2395], ["N", 0.3333, 0.5, 0.2395], ["N", 0.5, 0.8333, 0.2395], ["N", 0.5, 0.3333, 0.2395], ["N", 0.6667, 0.6667, 0.2395], ["N", 0.8333, 1.0, 0.2395], ["N", 0.6667, 0.1667, 0.2395], ["N", 0.8333, 0.5, 0.2395], ["N", 0.0, 0.8333, 0.2395], ["N", 1.0, 0.3333, 0.2395], ["H", 0.3333, 1.0, 0.2617], ["H", 0.1667, 0.1667, 0.2617], ["H", 0.3333, 0.5, 0.2617], ["H", 0.5, 0.8333, 0.2617], ["H", 0.6667, 0.6667, 0.2617], ["H", 0.6667, 0.1667, 0.2617], ["H", 0.8333, 0.5, 0.2617], ["H", 0.0, 0.8333, 0.2617], ["H", 1.0, 0.3333, 0.2617], ["O", 0.8435, 0.8438, 0.7697], ["Y", 0.1798, 0.3116, 0.8003], ["O", 0.2223, 0.3294, 0.7051], ["B", 0.6516, 0.6849, 0.6504], ["N", 0.567, 0.3742, 0.8404], ["N", 0.3601, 0.9911, 0.8449], ["Y", 0.7196, 0.4864, 0.6801], ["B", 0.5193, 0.8585, 0.9465], ["N", 0.8324, 0.6065, 0.8055], ["Y", 0.8564, 0.6627, 0.7491], ["Y", 0.3404, 0.6269, 0.7934], ["N", 0.6358, 0.2661, 0.9559], ["B", 0.2438, 0.9745, 0.9499], ["B", 0.8368, 0.4927, 0.7917], ["N", 0.1637, 0.3425, 0.9579], ["Y", 0.2732, 0.8842, 0.7379], ["O", 0.1453, 0.7002, 0.8923], ["B", 0.5569, 0.1218, 0.9438], ["Y", 0.3915, 0.3859, 0.8645], ["Y", 0.5425, 0.1833, 0.8199], ["N", 0.5558, 0.9864, 0.6513], ["O", 0.5483, 0.543, 0.6473], ["O", 0.038, 0.0638, 0.8024], ["B", 0.0643, 0.56, 0.8854], ["O", 0.8244, 0.4521, 0.7205], ["B", 0.4041, 0.898, 0.8303], ["O", 0.9583, 0.5325, 0.7747], ["N", 0.3662, 0.7295, 0.6515], ["O", 0.4768, 0.5738, 0.7119], ["Y", 0.0181, 0.7142, 0.9332], ["O", 0.6408, 0.3123, 0.6486], ["Y", 0.9753, 0.2977, 0.8622], ["O", 0.2142, 0.9363, 0.9201], ["B", 0.6102, 0.6072, 0.7221], ["O", 0.7231, 0.7122, 0.8511], ["O", 0.048, 0.8382, 0.7286], ["O", 0.1185, 0.463, 0.8125], ["O", 0.4671, 0.0305, 0.7149], ["O", 0.0142, 0.4121, 0.712], ["O", 0.2603, 0.1153, 0.7475], ["O", 0.6911, 0.1281, 0.6935], ["O", 0.3816, 0.0407, 0.7785], ["O", 0.279, 0.4483, 0.7606], ["O", 0.5823, 0.4805, 0.8995], ["O", 0.4104, 0.59, 0.8798], ["Y", 0.5433, 0.7501, 0.8494], ["Y", 0.3895, 0.3553, 0.7371], ["B", 0.6983, 0.1008, 0.8743], ["N", 0.9449, 0.175, 0.7728], ["Y", 0.2815, 0.5128, 0.9192], ["N", 0.8868, 0.1805, 0.9552], ["Y", 0.8931, 0.8366, 0.8197], ["O", 0.4981, 0.3254, 0.6975], ["B", 0.5157, 0.834, 0.653], ["O", 0.3036, 0.7193, 0.754], ["N", 0.9853, 0.1084, 0.8821], ["O", 0.779, 0.189, 0.8966], ["O", 0.8446, 0.5459, 0.9103], ["O", 0.6069, 0.5411, 0.7496], ["O", 0.6704, 0.0821, 0.7441], ["O", 0.1063, 0.8603, 0.8306], ["B", 0.0973, 0.1321, 0.8625], ["Y", 0.4711, 0.3109, 0.9323], ["O", 0.5007, 0.1151, 0.9162], ["O", 0.7324, 0.3531, 0.7884], ["Y", 0.6918, 0.6608, 0.9325], ["O", 0.3845, 0.4769, 0.8203], ["N", 0.5496, 0.955, 0.8161], ["O", 0.255, 0.7466, 0.6964], ["O", 0.0059, 0.0189, 0.6517], ["B", 0.2155, 0.9738, 0.8463], ["Y", 0.8626, 0.3096, 0.7548], ["Y", 0.0841, 0.6429, 0.8231], ["O", 0.1928, 0.8506, 0.9654], ["Y", 0.8502, 0.3665, 0.9301], ["N", 0.8263, 0.1655, 0.6502], ["N", 0.5333, 0.9928, 0.9577], ["O", 0.1518, 0.261, 0.8467], ["Y", 0.026, 0.0256, 0.7503], ["N", 0.7992, 0.0111, 0.8148], ["O", 0.5089, 0.4972, 0.9581], ["B", 0.692, 0.0426, 0.8257], ["N", 0.7278, 0.1585, 0.8456], ["O", 0.9376, 0.5233, 0.6753], ["Y", 0.804, 0.0067, 0.918], ["O", 0.0051, 0.5288, 0.959], ["N", 0.6317, 0.8264, 0.9524], ["Y", 0.9365, 0.8564, 0.6853], ["N", 0.2866, 0.1129, 0.9578], ["B", 0.6971, 0.0919, 0.6635], ["Y", 0.1318, 0.0815, 0.9134], ["Y", 0.0075, 0.2031, 0.6789], ["O", 0.4117, 0.2729, 0.7828], ["O", 0.9086, 0.8815, 0.9228], ["O", 0.4068, 0.7704, 0.9289], ["Y", 0.673, 0.9104, 0.7747], ["O", 0.9694, 0.5227, 0.8606], ["O", 0.6172, 0.9556, 0.8812], ["B", 0.0273, 0.2625, 0.955], ["N", 0.1836, 0.0665, 0.8631], ["O", 0.2928, 0.3095, 0.9077], ["Y", 0.257, 0.5562, 0.7202], ["O", 0.333, 0.1845, 0.6483], ["N", 0.7405, 0.6759, 0.7074], ["N", 0.6287, 0.8, 0.6482], ["Y", 0.4721, 0.1398, 0.6727], ["O", 0.1686, 0.3445, 0.6473], ["O", 0.8398, 0.6706, 0.9626], ["N", 0.3237, 0.75, 0.8314], ["O", 0.2019, 0.8286, 0.6526], ["O", 0.7887, 0.6971, 0.648], ["N", 0.0691, 0.4479, 0.8996], ["B", 0.351, 0.1387, 0.771], ["Y", 0.3665, 0.9016, 0.8948], ["B", 0.9253, 0.0902, 0.7977], ["O", 0.9435, 0.0265, 0.7088], ["B", 0.9325, 0.4671, 0.7015], ["O", 0.5689, 0.7133, 0.7971], ["Y", 0.747, 0.5281, 0.8662], ["B", 0.6066, 0.0739, 0.7184], ["Y", 0.358, 0.3764, 0.6688], ["Y", 0.5787, 0.5037, 0.8017], ["B", 0.2694, 0.7667, 0.6669]]}, "structure_after_r2scan": {"lattice_angstrom": [[9.567, 5.524, 0.0], [-9.567, 5.524, 0.0], [0.0, 0.0, 46.044]], "sites_fractional": [["Ga", 0.9983, 0.4996, 0.6052], ["Ga", 0.1754, 0.8362, 0.6126], ["Ga", 0.0023, 0.0068, 0.6128], ["Ga", 0.1653, 0.3348, 0.6087], ["Ga", 0.3379, 0.6712, 0.6116], ["Ga", 0.3305, 0.1696, 0.6089], ["Ga", 0.5069, 0.5063, 0.6057], ["Ga", 0.67, 0.8401, 0.608], ["Ga", 0.5102, 0.0001, 0.6101], ["Ga", 0.6613, 0.3274, 0.6097], ["Ga", 0.8338, 0.6753, 0.6087], ["Ga", 0.8311, 0.1658, 0.6113], ["N", 0.1674, 0.6665, 0.5968], ["N", 0.3392, 0.0027, 0.5972], ["N", 0.1648, 0.168, 0.5949], ["N", 0.3361, 0.5045, 0.5961], ["N", 0.5006, 0.8335, 0.5938], ["N", 0.5, 0.3359, 0.5946], ["N", 0.6709, 0.6728, 0.5931], ["N", 0.8376, 0.0032, 0.5954], ["N", 0.6682, 0.1682, 0.5946], ["N", 0.8311, 0.5028, 0.5974], ["N", 0.0077, 0.8381, 0.5981], ["N", 0.9975, 0.3339, 0.5953], ["Ga", 0.1684, 0.6682, 0.5533], ["Ga", 0.335, 0.0004, 0.5541], ["Ga", 0.1657, 0.166, 0.5532], ["Ga", 0.3333, 0.5012, 0.5533], ["Ga", 0.5003, 0.8337, 0.5526], ["Ga", 0.4996, 0.3329, 0.5526], ["Ga", 0.6673, 0.6683, 0.5517], ["Ga", 0.8344, 0.0006, 0.5535], ["Ga", 0.6667, 0.1659, 0.553], ["Ga", 0.8316, 0.5, 0.5531], ["Ga", 0.0023, 0.8356, 0.5544], ["Ga", 0.999, 0.3316, 0.5527], ["N", 0.0, 0.5, 0.5391], ["N", 0.1667, 0.8333, 0.5391], ["N", 0.0, 0.0, 0.5391], ["N", 0.1667, 0.3333, 0.5391], ["N", 0.3333, 0.6667, 0.5391], ["N", 0.3333, 0.1667, 0.5391], ["N", 0.5, 0.5, 0.5391], ["N", 0.6667, 0.8333, 0.5391], ["N", 0.5, 0.0, 0.5391], ["N", 0.6667, 0.3333, 0.5391], ["N", 0.8333, 0.6667, 0.5391], ["N", 0.8333, 0.1667, 0.5391], ["Ga", 0.0, 0.5, 0.4966], ["Ga", 0.1667, 0.8333, 0.4966], ["Ga", 0.0, 0.0, 0.4966], ["Ga", 0.1667, 0.3333, 0.4966], ["Ga", 0.3333, 0.6667, 0.4966], ["Ga", 0.3333, 0.1667, 0.4966], ["Ga", 0.5, 0.5, 0.4966], ["Ga", 0.6667, 0.8333, 0.4966], ["Ga", 0.5, 0.0, 0.4966], ["Ga", 0.6667, 0.3333, 0.4966], ["Ga", 0.8333, 0.6667, 0.4966], ["Ga", 0.8333, 0.1667, 0.4966], ["N", 0.1667, 0.6667, 0.4827], ["N", 0.3333, 1.0, 0.4827], ["N", 0.1667, 0.1667, 0.4827], ["N", 0.3333, 0.5, 0.4827], ["N", 0.5, 0.8333, 0.4827], ["N", 0.5, 0.3333, 0.4827], ["N", 0.6667, 0.6667, 0.4827], ["N", 0.8333, 1.0, 0.4827], ["N", 0.6667, 0.1667, 0.4827], ["N", 0.8333, 0.5, 0.4827], ["N", 0.0, 0.8333, 0.4827], ["N", 1.0, 0.3333, 0.4827], ["Ga", 0.1667, 0.6667, 0.4401], ["Ga", 0.3333, 1.0, 0.4401], ["Ga", 0.1667, 0.1667, 0.4401], ["Ga", 0.3333, 0.5, 0.4401], ["Ga", 0.5, 0.8333, 0.4401], ["Ga", 0.5, 0.3333, 0.4401], ["Ga", 0.6667, 0.6667, 0.4401], ["Ga", 0.8333, 1.0, 0.4401], ["Ga", 0.6667, 0.1667, 0.4401], ["Ga", 0.8333, 0.5, 0.4401], ["Ga", 0.0, 0.8333, 0.4401], ["Ga", 1.0, 0.3333, 0.4401], ["N", 0.0, 0.5, 0.4262], ["N", 0.1667, 0.8333, 0.4262], ["N", 0.0, 0.0, 0.4262], ["N", 0.1667, 0.3333, 0.4262], ["N", 0.3333, 0.6667, 0.4262], ["N", 0.3333, 0.1667, 0.4262], ["N", 0.5, 0.5, 0.4262], ["N", 0.6667, 0.8333, 0.4262], ["N", 0.5, 0.0, 0.4262], ["N", 0.6667, 0.3333, 0.4262], ["N", 0.8333, 0.6667, 0.4262], ["N", 0.8333, 0.1667, 0.4262], ["Ga", 0.0, 0.5, 0.3837], ["Ga", 0.1667, 0.8333, 0.3837], ["Ga", 0.0, 0.0, 0.3837], ["Ga", 0.1667, 0.3333, 0.3837], ["Ga", 0.3333, 0.6667, 0.3837], ["Ga", 0.3333, 0.1667, 0.3837], ["Ga", 0.5, 0.5, 0.3837], ["Ga", 0.6667, 0.8333, 0.3837], ["Ga", 0.5, 0.0, 0.3837], ["Ga", 0.6667, 0.3333, 0.3837], ["Ga", 0.8333, 0.6667, 0.3837], ["Ga", 0.8333, 0.1667, 0.3837], ["N", 0.1667, 0.6667, 0.3698], ["N", 0.3333, 1.0, 0.3698], ["N", 0.1667, 0.1667, 0.3698], ["N", 0.3333, 0.5, 0.3698], ["N", 0.5, 0.8333, 0.3698], ["N", 0.5, 0.3333, 0.3698], ["N", 0.6667, 0.6667, 0.3698], ["N", 0.8333, 1.0, 0.3698], ["N", 0.6667, 0.1667, 0.3698], ["N", 0.8333, 0.5, 0.3698], ["N", 0.0, 0.8333, 0.3698], ["N", 1.0, 0.3333, 0.3698], ["H", 0.3333, 1.0, 0.3477], ["H", 0.1667, 0.1667, 0.3477], ["H", 0.3333, 0.5, 0.3477], ["H", 0.5, 0.8333, 0.3477], ["H", 0.6667, 0.6667, 0.3477], ["H", 0.6667, 0.1667, 0.3477], ["H", 0.8333, 0.5, 0.3477], ["H", 0.0, 0.8333, 0.3477], ["H", 1.0, 0.3333, 0.3477], ["Ga", 0.9961, 0.5007, 0.9983], ["Ga", 0.1736, 0.8367, 0.0042], ["Ga", 0.9996, 0.9978, 0.0063], ["Ga", 0.1683, 0.3369, 0.9996], ["Ga", 0.3335, 0.6656, 0.0072], ["Ga", 0.3261, 0.1574, 0.9979], ["Ga", 0.5034, 0.4973, 0.9982], ["Ga", 0.6615, 0.8286, 0.9941], ["Ga", 0.5073, 0.9998, 0.9987], ["Ga", 0.6593, 0.3186, 0.9962], ["Ga", 0.8294, 0.661, 0.0012], ["Ga", 0.8366, 0.1669, 0.9972], ["N", 0.165, 0.6638, 0.0147], ["N", 0.3421, 0.0025, 0.015], ["N", 0.1653, 0.1677, 0.0143], ["N", 0.3368, 0.4992, 0.0137], ["N", 0.5016, 0.8313, 0.014], ["N", 0.4953, 0.3264, 0.0123], ["N", 0.6641, 0.6679, 0.0132], ["N", 0.8294, 0.9952, 0.012], ["N", 0.6725, 0.1633, 0.0139], ["N", 0.8254, 0.4911, 0.0134], ["N", 0.0009, 0.8313, 0.0151], ["N", 0.9999, 0.3355, 0.0137], ["Ga", 0.1645, 0.665, 0.0574], ["Ga", 0.3366, 0.0024, 0.0565], ["Ga", 0.1684, 0.1683, 0.0568], ["Ga", 0.3343, 0.4981, 0.0568], ["Ga", 0.5025, 0.8357, 0.0565], ["Ga", 0.5003, 0.3322, 0.0549], ["Ga", 0.6656, 0.6674, 0.0554], ["Ga", 0.8303, 0.9995, 0.0557], ["Ga", 0.668, 0.1674, 0.0556], ["Ga", 0.8311, 0.4971, 0.0555], ["Ga", 0.9992, 0.8318, 0.0575], ["Ga", 0.999, 0.3334, 0.0556], ["N", 0.0, 0.5, 0.0703], ["N", 0.1667, 0.8333, 0.0703], ["N", 0.0, 0.0, 0.0703], ["N", 0.1667, 0.3333, 0.0703], ["N", 0.3333, 0.6667, 0.0703], ["N", 0.3333, 0.1667, 0.0703], ["N", 0.5, 0.5, 0.0703], ["N", 0.6667, 0.8333, 0.0703], ["N", 0.5, 0.0, 0.0703], ["N", 0.6667, 0.3333, 0.0703], ["N", 0.8333, 0.6667, 0.0703], ["N", 0.8333, 0.1667, 0.0703], ["Ga", 0.0, 0.5, 0.1128], ["Ga", 0.1667, 0.8333, 0.1128], ["Ga", 0.0, 0.0, 0.1128], ["Ga", 0.1667, 0.3333, 0.1128], ["Ga", 0.3333, 0.6667, 0.1128], ["Ga", 0.3333, 0.1667, 0.1128], ["Ga", 0.5, 0.5, 0.1128], ["Ga", 0.6667, 0.8333, 0.1128], ["Ga", 0.5, 0.0, 0.1128], ["Ga", 0.6667, 0.3333, 0.1128], ["Ga", 0.8333, 0.6667, 0.1128], ["Ga", 0.8333, 0.1667, 0.1128], ["N", 0.1667, 0.6667, 0.1267], ["N", 0.3333, 1.0, 0.1267], ["N", 0.1667, 0.1667, 0.1267], ["N", 0.3333, 0.5, 0.1267], ["N", 0.5, 0.8333, 0.1267], ["N", 0.5, 0.3333, 0.1267], ["N", 0.6667, 0.6667, 0.1267], ["N", 0.8333, 1.0, 0.1267], ["N", 0.6667, 0.1667, 0.1267], ["N", 0.8333, 0.5, 0.1267], ["N", 0.0, 0.8333, 0.1267], ["N", 1.0, 0.3333, 0.1267], ["Ga", 0.1667, 0.6667, 0.1692], ["Ga", 0.3333, 1.0, 0.1692], ["Ga", 0.1667, 0.1667, 0.1692], ["Ga", 0.3333, 0.5, 0.1692], ["Ga", 0.5, 0.8333, 0.1692], ["Ga", 0.5, 0.3333, 0.1692], ["Ga", 0.6667, 0.6667, 0.1692], ["Ga", 0.8333, 1.0, 0.1692], ["Ga", 0.6667, 0.1667, 0.1692], ["Ga", 0.8333, 0.5, 0.1692], ["Ga", 0.0, 0.8333, 0.1692], ["Ga", 1.0, 0.3333, 0.1692], ["N", 0.0, 0.5, 0.1831], ["N", 0.1667, 0.8333, 0.1831], ["N", 0.0, 0.0, 0.1831], ["N", 0.1667, 0.3333, 0.1831], ["N", 0.3333, 0.6667, 0.1831], ["N", 0.3333, 0.1667, 0.1831], ["N", 0.5, 0.5, 0.1831], ["N", 0.6667, 0.8333, 0.1831], ["N", 0.5, 0.0, 0.1831], ["N", 0.6667, 0.3333, 0.1831], ["N", 0.8333, 0.6667, 0.1831], ["N", 0.8333, 0.1667, 0.1831], ["Ga", 0.0, 0.5, 0.2256], ["Ga", 0.1667, 0.8333, 0.2256], ["Ga", 0.0, 0.0, 0.2256], ["Ga", 0.1667, 0.3333, 0.2256], ["Ga", 0.3333, 0.6667, 0.2256], ["Ga", 0.3333, 0.1667, 0.2256], ["Ga", 0.5, 0.5, 0.2256], ["Ga", 0.6667, 0.8333, 0.2256], ["Ga", 0.5, 0.0, 0.2256], ["Ga", 0.6667, 0.3333, 0.2256], ["Ga", 0.8333, 0.6667, 0.2256], ["Ga", 0.8333, 0.1667, 0.2256], ["N", 0.1667, 0.6667, 0.2395], ["N", 0.3333, 1.0, 0.2395], ["N", 0.1667, 0.1667, 0.2395], ["N", 0.3333, 0.5, 0.2395], ["N", 0.5, 0.8333, 0.2395], ["N", 0.5, 0.3333, 0.2395], ["N", 0.6667, 0.6667, 0.2395], ["N", 0.8333, 1.0, 0.2395], ["N", 0.6667, 0.1667, 0.2395], ["N", 0.8333, 0.5, 0.2395], ["N", 0.0, 0.8333, 0.2395], ["N", 1.0, 0.3333, 0.2395], ["H", 0.3333, 1.0, 0.2617], ["H", 0.1667, 0.1667, 0.2617], ["H", 0.3333, 0.5, 0.2617], ["H", 0.5, 0.8333, 0.2617], ["H", 0.6667, 0.6667, 0.2617], ["H", 0.6667, 0.1667, 0.2617], ["H", 0.8333, 0.5, 0.2617], ["H", 0.0, 0.8333, 0.2617], ["H", 1.0, 0.3333, 0.2617], ["O", 0.8289, 0.8389, 0.7703], ["Y", 0.1612, 0.3098, 0.8003], ["O", 0.2117, 0.3229, 0.7055], ["B", 0.6486, 0.6813, 0.6511], ["N", 0.5516, 0.3712, 0.8406], ["N", 0.3466, 0.9908, 0.8452], ["Y", 0.7099, 0.4787, 0.68], ["B", 0.5125, 0.8555, 0.9468], ["N", 0.8143, 0.6018, 0.8082], ["Y", 0.8412, 0.66, 0.7494], ["Y", 0.3315, 0.6259, 0.7941], ["N", 0.6294, 0.2642, 0.9561], ["B", 0.2368, 0.9752, 0.9495], ["B", 0.8228, 0.4938, 0.7928], ["N", 0.1621, 0.3528, 0.9587], ["Y", 0.2559, 0.8725, 0.7373], ["O", 0.1365, 0.697, 0.8932], ["B", 0.5512, 0.1194, 0.9439], ["Y", 0.3777, 0.3844, 0.8641], ["Y", 0.5282, 0.1831, 0.8201], ["N", 0.5501, 0.9817, 0.6516], ["O", 0.5445, 0.5399, 0.6476], ["O", 0.0232, 0.0621, 0.8026], ["B", 0.0545, 0.5577, 0.8855], ["O", 0.8149, 0.4484, 0.72], ["B", 0.3896, 0.8969, 0.8304], ["O", 0.942, 0.5387, 0.7746], ["N", 0.3638, 0.7243, 0.6519], ["O", 0.4614, 0.5632, 0.7111], ["Y", 0.0098, 0.7191, 0.9324], ["O", 0.63, 0.3043, 0.6485], ["Y", 0.9572, 0.2926, 0.8626], ["O", 0.208, 0.9389, 0.9198], ["B", 0.5953, 0.5996, 0.7215], ["O", 0.72, 0.7198, 0.8547], ["O", 0.0314, 0.8345, 0.7285], ["O", 0.1069, 0.4661, 0.8109], ["O", 0.4517, 0.0236, 0.7148], ["O", 0.0032, 0.4058, 0.7124], ["O", 0.2416, 0.1126, 0.7485], ["O", 0.6779, 0.1276, 0.6939], ["O", 0.3555, 0.0212, 0.7777], ["O", 0.2711, 0.4435, 0.7608], ["O", 0.5716, 0.4761, 0.899], ["O", 0.4032, 0.5912, 0.8795], ["Y", 0.5385, 0.7554, 0.8499], ["Y", 0.3782, 0.347, 0.7374], ["B", 0.6844, 0.0998, 0.8757], ["N", 0.9244, 0.1711, 0.7742], ["Y", 0.2718, 0.5148, 0.9182], ["N", 0.8862, 0.182, 0.9556], ["Y", 0.8794, 0.8359, 0.8208], ["O", 0.4888, 0.3193, 0.6976], ["B", 0.5125, 0.83, 0.6531], ["O", 0.2905, 0.7123, 0.7541], ["N", 0.9733, 0.1076, 0.8829], ["O", 0.7678, 0.1874, 0.8978], ["O", 0.8338, 0.5481, 0.9104], ["O", 0.5936, 0.5377, 0.7493], ["O", 0.6546, 0.0809, 0.7445], ["O", 0.0923, 0.8583, 0.8309], ["B", 0.0824, 0.1309, 0.8621], ["Y", 0.4631, 0.307, 0.931], ["O", 0.4919, 0.1115, 0.9167], ["O", 0.7223, 0.3523, 0.7895], ["Y", 0.6838, 0.6551, 0.9314], ["O", 0.3678, 0.4682, 0.8194], ["N", 0.5369, 0.955, 0.8163], ["O", 0.2448, 0.7366, 0.6961], ["O", 0.0002, 0.0175, 0.6522], ["B", 0.2023, 0.9737, 0.8461], ["Y", 0.848, 0.3079, 0.7557], ["Y", 0.0734, 0.6435, 0.8229], ["O", 0.1859, 0.8504, 0.9649], ["Y", 0.8438, 0.3696, 0.9298], ["N", 0.8191, 0.166, 0.6511], ["N", 0.5328, 0.9928, 0.9582], ["O", 0.1346, 0.2602, 0.8468], ["Y", 0.0082, 0.0223, 0.7512], ["N", 0.7866, 0.0107, 0.8169], ["O", 0.5092, 0.4917, 0.9585], ["B", 0.6776, 0.0429, 0.8268], ["N", 0.7113, 0.1569, 0.847], ["O", 0.9268, 0.5125, 0.6744], ["Y", 0.7972, 0.006, 0.918], ["O", 0.9955, 0.5309, 0.9594], ["N", 0.6216, 0.8191, 0.9531], ["Y", 0.9194, 0.8553, 0.6862], ["N", 0.2788, 0.1125, 0.9583], ["B", 0.6891, 0.0911, 0.664], ["Y", 0.1223, 0.0811, 0.9128], ["Y", 0.0001, 0.203, 0.6797], ["O", 0.4118, 0.2624, 0.7821], ["O", 0.907, 0.8842, 0.9244], ["O", 0.3982, 0.7697, 0.9295], ["Y", 0.6595, 0.9137, 0.7765], ["O", 0.9612, 0.5231, 0.8609], ["O", 0.6049, 0.9545, 0.8826], ["B", 0.0262, 0.2682, 0.9552], ["N", 0.1691, 0.0664, 0.8625], ["O", 0.2834, 0.3096, 0.908], ["Y", 0.2451, 0.5474, 0.7208], ["O", 0.3256, 0.1841, 0.6483], ["N", 0.7244, 0.6689, 0.7064], ["N", 0.6283, 0.7987, 0.649], ["Y", 0.4596, 0.1331, 0.6727], ["O", 0.1628, 0.3441, 0.6478], ["O", 0.8323, 0.6714, 0.9626], ["N", 0.3124, 0.7487, 0.8323], ["O", 0.2062, 0.8315, 0.6526], ["O", 0.7852, 0.6929, 0.6481], ["N", 0.0566, 0.4443, 0.8998], ["B", 0.3358, 0.1274, 0.7707], ["Y", 0.3559, 0.8981, 0.894], ["B", 0.91, 0.0884, 0.7991], ["O", 0.9276, 0.0254, 0.7094], ["B", 0.9219, 0.4597, 0.7011], ["O", 0.5608, 0.7137, 0.7994], ["Y", 0.7365, 0.5281, 0.8652], ["B", 0.592, 0.0714, 0.7187], ["Y", 0.3514, 0.3764, 0.6696], ["Y", 0.5621, 0.4962, 0.8012], ["B", 0.2666, 0.7619, 0.6669]]}, "definitions": "The barrier for holes is the channel's valence edge less the insulator's, and that for electrons is the insulator's conduction edge less the channel's. By our own rule, the glass's valence edge passes over one filled level for every 20 anions, which in oxides usually puts it 0.2 to 0.7 eV under the highest, and with nitrogen can put it further. Its conduction edge passes over up to as many empty levels that are spread over fewer than ten atoms.", "run_times": ["r²SCAN and HSE06 on the channel's crystal (4 atoms): 11 s on 16 vCPUs (Intel Xeon).", "melt, quench and vibrations of the glass with PET-MAD, 6 runs (115 atoms): 1,959 to 2,576 s each on 4 vCPUs (AMD EPYC).", "r²SCAN relaxation of the glass in the DFT code, 6 runs (115 atoms): 217 to 849 s each on 16 vCPUs (Intel Xeon).", "levels of the glass in the DFT code, once with HSE06 and twice with dielectric-dependent PBE0, 6 runs (115 atoms): 375 to 1,295 s each on 16 vCPUs (Intel Xeon).", "melt and quench of the insulator on the channel with PET-MAD, 10 runs (291 atoms): 919 to 2,145 s each on 16 vCPUs (AMD EPYC).", "r²SCAN relaxation of the stack in the DFT code, 10 runs (381 atoms): 495 to 1,134 s each on 16 vCPUs (Intel Xeon)."]}